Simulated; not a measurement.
{"formula": "Sr5Ga6", "space_group": "Cmmm", "property": "electric field gradients and quadrupole couplings", "method": {"name": "r²SCAN", "program": "dft", "known_error": "In our tests on 74 crystals, 83 quadrupole couplings of various elements lay typically 10% from the measured ones, and within 25% four times in five, though small ones can be far off."}, "notes": ["The gradients are for atoms at rest. Vzz is the tensor's principal value of largest size. A coupling is the size of eQVzz/h, for the isotope's tabulated quadrupole moment Q (Stone, IAEA, INDC(NDS)-0833, 2021). A site's number counts its element's sites in the structure's order."], "caution": "Some of these results are doubtful; see the notes after them.", "values": {"sites": {"Sr1": {"Vzz_1e21_V_per_m2": -0.61, "asymmetry": 0.51, "isotope": "87Sr", "quadrupole_coupling_size_MHz": 4.5, "highest_NQR_line_MHz": 0.735}, "Sr2": {"Vzz_1e21_V_per_m2": 0.91, "asymmetry": 0.55, "isotope": "87Sr", "quadrupole_coupling_size_MHz": 6.69, "highest_NQR_line_MHz": 1.09}, "Sr3": {"Vzz_1e21_V_per_m2": -0.85, "asymmetry": 0.6, "isotope": "87Sr", "quadrupole_coupling_size_MHz": 6.24, "highest_NQR_line_MHz": 1.01}, "Ga1": {"Vzz_1e21_V_per_m2": -4.06, "asymmetry": 0.09, "Vzz_axis": "along a", "isotope": "69Ga", "quadrupole_coupling_size_MHz": 16.8, "highest_NQR_line_MHz": 8.4}, "Ga2": {"Vzz_1e21_V_per_m2": 3.02, "asymmetry": 0.44, "Vzz_axis": "along c", "isotope": "69Ga", "quadrupole_coupling_size_MHz": 12.5, "highest_NQR_line_MHz": 6.45}, "Ga3": {"Vzz_1e21_V_per_m2": 2.99, "asymmetry": 0.64, "Vzz_axis": "along c", "isotope": "69Ga", "quadrupole_coupling_size_MHz": 12.4, "highest_NQR_line_MHz": 6.59}}}, "structure": {"cell": {"a": 4.366, "b": 31.301, "c": 4.792}, "sites": [["Sr", "2a", 0, 0, 0], ["Sr", "4i", 0, 0.3869, 0], ["Sr", "4j", 0, 0.1962, 0.5], ["Ga", "4i", 0, 0.2714, 0], ["Ga", "4j", 0, 0.0825, 0.5], ["Ga", "4j", 0, 0.4601, 0.5]], "relaxed_in": "r²SCAN", "starting_structure": "a calculated one from the Alexandria database"}, "ground_state": {"method": "r²SCAN", "program": "dft", "energy_above_hull_meV_per_atom": 18, "magnetic_order": "none"}, "notes_on_the_results": {"notes": ["At Ga2, a coarser mesh of k-points changes the gradient by 7%.", "By Löwdin's projections, Ga1's p orbital along the axis of Vzz holds 0.76 electrons, and the two across it 0.83 each on average; Ga2's p orbital along the axis of Vzz holds 0.82 electrons, and the two across it 0.80 each on average; Ga3's p orbital along the axis of Vzz holds 0.81 electrons, and the two across it 0.74 each on average. These counts move charge from anions to cations, so they compare only between sites with like neighbours, and to about 0.03 electron. In our tests an imbalance of under 0.2 electron followed the gradient poorly.", "At Sr1, Sr2 and Sr3, a coarser mesh of k-points may change the gradient by up to a quarter, or by 0.04 × 10²¹ V/m² where it is small.", "The remaining notes are on the crystal's structure and ground state.", "Learned potentials relaxed some other structures of this formula and put them higher, and DFT didn't calculate them, so one may still be lower."]}, "run_times": {"this_property": ["r²SCAN single point with electric field gradients, 2 runs (11 atoms): 13 s (432 k-points) and 16 s (630 k-points) on 16 vCPUs (AMD EPYC).", "r²SCAN single point (11 atoms, 432 k-points): 15 s on 16 vCPUs (AMD EPYC).", "Together these used 12 vCPU-minutes."]}}